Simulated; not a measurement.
{"formula": "BaZn13", "space_group": "Fm-3c", "property": "optical response and colour of a metal", "method": {"name": "r²SCAN", "program": "dft", "known_error": "In our tests on 21 metals, its reflectance near 633 nm missed the measured one by 4 percentage points in the median, but by 19 to 28 in copper, TiN and AuAl₂, and in an earlier test by 38 in VN."}, "notes": ["The spectrum is that of independent particles, without local fields or spin–orbit coupling. The free electrons' damping isn't calculated, but taken as 0.1 eV. The transitions between bands are smeared by 0.1 eV, and their lifetimes, which would smooth peaks and dips, are left out.", "A reflectance is a flat surface's at normal incidence, and the colour is that of its mirror reflection in daylight. They and ε are means over polarisations. The film is free-standing and has that mean ε, and the sunlight is AM1.5G. The sphere is far smaller than the wavelength, and a value for a range is a mean over photon energy.", "The lowest plasmon is taken as the first energy at which ε₁ rises through zero with an ε₂ under 2, or under 5 if that zero is sharp. The strongest peak of energy loss can lie far higher. Over 8 eV ε₁ often grazes zero, so the plasmon can be many eV wide, and another zero could have counted. Its energy hasn't been tested against measurement."], "values": {"unscreened_plasma_energy_of_free_electrons_eV": 3.56, "lowest_plasmon_eV": 11.14, "interband_onset_eV": null, "reflectance_percent": {"450 nm": 70, "550 nm": 67, "633 nm": 67, "650 nm": 68}, "permittivity_at_633_nm": {"ε1": -8.4, "ε2": 39}, "interband_ε2": {"0.5 eV": 54, "0.75 eV": 56, "1 eV": 65, "1.25 eV": 57, "1.5 eV": 45, "2 eV": 38, "3 eV": 19, "5 eV": 4.0}, "plasmonic_quality_−ε1/ε2_at_633_nm": 0.21, "colour_CIELAB": {"L*": 86, "a*": 1, "b*": -2, "C*": 3}, "sunlight_absorbed_by_an_opaque_piece_percent": 32, "daylight_through_a_10_nm_film_percent": 11, "absorption_of_a_small_sphere_in_water_um2_per_um3": {"400 to 700 nm": 8.1, "700 to 1350 nm": 2.7}, "mean_interband_ε2_from_800_to_2500_nm": 56}, "structure": {"cell": {"a": 12.192}, "sites": [["Ba", "8a", 0.25, 0.25, 0.25], ["Zn", "8b", 0, 0, 0], ["Zn", "96i", 0, 0.1194, 0.1786]], "relaxed_in": "r²SCAN", "starting_structure": "a calculated one from the Materials Project"}, "ground_state": {"method": "r²SCAN", "program": "dft", "energy_above_hull_meV_per_atom": 0, "magnetic_order": "none"}, "notes_on_the_results": {"notes": ["The mean ε₁ first rises through zero at 0.47 eV, but with an ε₂ of 66 that is too damped to count as a plasmon. The lowest zero that is sharp, or has little loss, is the plasmon at 11.14 eV.", "Up to 8 eV, the mean ε₂ of the transitions between bands has a local peak of 67 at 1.1 eV. It is already over 1 at 0.3 eV, the lowest energy that is looked at, so no onset is given. A clear window, in which it stays under 1 just above the plasmon, is looked for only where the plasmon lies under 5 eV.", "The absorption of a small sphere of it in water has no strong, clear peak between 0.5 and 5 eV, but rises to 94 μm² per μm³ by 5 eV. The sphere's plasmon needs ε₁ near −3.5 and a small ε₂."]}, "run_times": {"this_property": ["r²SCAN single point with independent-particle optics (28 atoms, 5×5×5 k-mesh, 145 empty bands): 38 min on 4 vCPUs (AMD EPYC)."]}}